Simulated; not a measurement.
{"formula": "Ba2FePtO6", "space_group": "R-3m", "property": "magnetic moments under pressure", "method": {"name": "r²SCAN+U (U = 2.5 eV on Fe), from cells of slightly less and more volume with the shape and atoms relaxed, at 0 K", "program": "dft", "known_error": "In our tests of r²SCAN on three strongly magnetic metals, the net moment's fall with pressure was within 12% of the measured one in two of them, but three times too small in YFe₂, and in 29 crystals whose d ln m/d ln V was 1 or more, another meta-GGA found no magnetic order in half, and typically differed by a factor of two in the rest."}, "notes": ["The values leave out spin–orbit coupling.", "The remaining notes are on the crystal's structure and ground state.", "The magnetic orders were compared without spin–orbit coupling, which is strong on Pt, and can change which is lowest.", "r²SCAN+U can choose the wrong magnetic order, or give one to a crystal that really has none."], "caution": "The crystal's structure or ground state is in some doubt; see the notes after the results.", "values": {"log_moment_slope_with_log_volume": 0.18, "hydrostatic_bulk_modulus_GPa": 127}, "structure": {"cell": {"a": 5.767, "c": 28.607}, "sites": [["Ba", "6c", 0, 0, 0.1279], ["Ba", "6c", 0, 0, 0.2856], ["Fe", "6c", 0, 0, 0.4059], ["Pt", "3a", 0, 0, 0], ["Pt", "3b", 0, 0, 0.5], ["O", "18h", 0.154, 0.846, 0.4567], ["O", "18h", 0.1635, 0.8365, 0.0402]], "relaxed_in": "r²SCAN+U (U = 2.5 eV on Fe)", "starting_structure": "a calculated one from the Alexandria database"}, "ground_state": {"method": "r²SCAN+U", "program": "dft", "energy_above_hull_meV_per_atom": 10, "magnetic_order": "ferrimagnetic", "kind_of_order_is_decided_in_this_method": false}, "notes_on_the_results": {"notes": ["With 2% less and more volume (steps of 0.02 in ln V), and the shape and atoms relaxed, in the same magnetic order, the pressure changes by +2.65 and −2.42 GPa, which is a bulk modulus of 127 GPa. Each 1% of volume changes a by 0.35% and c by 0.30%.", "The integral of the spin density's size, which is 0.55 μB per atom, changes by −0.37% when squeezed and by +0.35% when stretched, so d ln m/d ln V is 0.18. The net moment doesn't change.", "The remaining notes are on the crystal's structure and ground state.", "The magnetic order is undecided, since the lowest states are too close to rank with confidence.", "In its magnetic order, a distortion shifts atoms by up to 0.03 Å, which is averaged out in the structure that is given.", "The crystal comes out as a metal with its U, which suits insulators: a U favours moments, and an order of charges or orbitals that would open a gap can be missed.", "Spin–orbit coupling takes the ground state's density of states at the Fermi level from 0.33 to 0.49 per eV per atom."]}, "run_times": {"this_property": ["r²SCAN+U relaxation in a fixed cell, 5 runs (20 atoms, 392 k-points, spin-polarised): from 41 s (3 steps) to 1.8 min (5 steps) on 16 vCPUs, summing to 5.9 min."]}}